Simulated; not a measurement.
{"series": "A molecule parts over two of the surface's atoms (the proton's relay: none; the surface: bare amorphous InGaZnO₄; the atoms to which its halves are drawn: Zn and O)", "what_changes": "the etchant", "about": "These values are gathered from the members' own records, and the series may have further members that aren't given here. A pair of members is compared in the methods that have both. The methods disagree on it if two put it in opposite orders, each by more than any stated margin, and it's otherwise too close to tell if one is within that margin. Signs are counted likewise. A percentage is null where the mean size is within the margin. Agreement between methods doesn't show that they're right.", "quantities": [{"quantity": "the largest rise on the whole way from the reactants to the products, any desorption included, in eV", "methods_and_checks": ["Plane-wave PAW DFT on slabs in the DFT code, with no zero-point terms. A learned potential proposed the structures, r²SCAN+rVV10 converged them, and any other method is a single point on those. This sort of step hasn't been checked against measurements. Where 17 saddles from the same search were set against experiments, mostly for small molecules on silicon and metals, r²SCAN+rVV10's energy from the gas was off by 0.38 eV on average (70% of their mean size), and too low in 16. RPBE has no dispersion term, so can put a state that dispersion binds, as it does a large adsorbed molecule, far too high. The methods' agreement is therefore also counted without it."], "members": [{"member": "HBr", "note": "No saddle was found. Its own record lists a doubt.", "r²SCAN+rVV10": 0.0}, {"member": "HCl", "note": "No saddle was found. Its own record lists a doubt.", "r²SCAN+rVV10": 0.0}, {"member": "HF", "note": "A path with no barrier was found. The rise from the adsorbed complex is unknown."}]}, {"quantity": "the reaction energy, in eV", "methods_and_checks": ["Plane-wave PAW DFT on slabs in the DFT code, with no zero-point terms. A learned potential proposed the structures, r²SCAN+rVV10 converged them, and any other method is a single point on those. This sort of step hasn't been checked against measurements. Where 17 saddles from the same search were set against experiments, mostly for small molecules on silicon and metals, r²SCAN+rVV10's energy from the gas was off by 0.38 eV on average (70% of their mean size), and too low in 16. RPBE has no dispersion term, so can put a state that dispersion binds, as it does a large adsorbed molecule, far too high. The methods' agreement is therefore also counted without it."], "members": [{"member": "HBr", "note": "Its own record lists a doubt. Its path ends as Br (on 2 Zn) + H (on 1 O). It's to the lowest product found, which is at another bond or site than the path. The path's own is -2.53 eV in r²SCAN+rVV10. The lowest product found is another form of Br (on 2 Zn) + H (on 1 O). ", "r²SCAN+rVV10": -2.82, "HSE06-D3(BJ)": -2.88, "rev-vdW-DF2": -2.47, "RPBE": -1.98, "ωB97M-V": -2.86}, {"member": "HCl", "note": "Its own record lists a doubt. Its path ends as Cl (on 2 Zn) + H (on 1 O). It's to the lowest product found, which is at another bond or site than the path. The path's own is -2.33 eV in r²SCAN+rVV10. The lowest product found is another form of Cl (on 2 Zn) + H (on 1 O). ", "r²SCAN+rVV10": -2.61, "HSE06-D3(BJ)": -2.63, "rev-vdW-DF2": -2.28, "RPBE": -1.82, "ωB97M-V": -2.65}, {"member": "HF", "note": "Its own record lists a doubt. Its path ends as F (on 1 Zn) + H (on 1 O). It's to the lowest product found, which is at another bond or site than the path. The path's own is -1.73 eV in r²SCAN+rVV10. r²SCAN+rVV10 chose that product, and in RPBE the record's other one is lower. The lowest product found is F (on 1 Ga and 1 In and 1 Zn) + H (on 1 O). ", "r²SCAN+rVV10": -2.01, "HSE06-D3(BJ)": -1.72, "rev-vdW-DF2": -1.58, "RPBE": -0.92, "ωB97M-V": -1.98}], "agreement": {"margin": 0.03, "all methods but RPBE": {"on_each_member's_sign": {"agree": 3, "disagree": 0}, "on_each_pair's_order": {"agree": 3, "disagree": 0}}, "all methods": {"on_each_member's_sign": {"agree": 3, "disagree": 0}, "on_each_pair's_order": {"agree": 3, "disagree": 0}}, "HSE06-D3(BJ) against r²SCAN+rVV10": {"on_each_member's_sign": {"agree": 3, "disagree": 0}, "on_each_pair's_order": {"agree": 3, "disagree": 0}, "mean_difference": 0.07, "mean_absolute_difference_as_percent_of_the_mean_size": 5.0, "mean_absolute_difference_in_changes_between_members_as_percent_of_their_mean_size": 43.2}, "rev-vdW-DF2 against r²SCAN+rVV10": {"on_each_member's_sign": {"agree": 3, "disagree": 0}, "on_each_pair's_order": {"agree": 3, "disagree": 0}, "mean_difference": 0.37, "mean_absolute_difference_as_percent_of_the_mean_size": 14.9, "mean_absolute_difference_in_changes_between_members_as_percent_of_their_mean_size": 12.3}, "ωB97M-V against r²SCAN+rVV10": {"on_each_member's_sign": {"agree": 3, "disagree": 0}, "on_each_pair's_order": {"agree": 3, "disagree": 0}, "mean_difference": -0.0167, "mean_absolute_difference_as_percent_of_the_mean_size": 1.5, "mean_absolute_difference_in_changes_between_members_as_percent_of_their_mean_size": 8.6}, "RPBE against r²SCAN+rVV10": {"on_each_member's_sign": {"agree": 3, "disagree": 0}, "on_each_pair's_order": {"agree": 3, "disagree": 0}, "mean_difference": 0.907, "mean_absolute_difference_as_percent_of_the_mean_size": 36.6, "mean_absolute_difference_in_changes_between_members_as_percent_of_their_mean_size": 37.0}}}]}